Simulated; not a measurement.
{"material": "amorphous Al₀.₈Ti₀.₂O₁.₆ on Si₃Ge", "family": "amorphous insulators on silicon, germanium and other cubic channels", "design": {"channel": "Si3Ge", "host": "Al", "guest": "Ti", "share": 0.2, "nitrogen": 0}, "what": "one periodic stack of amorphous Al₀.₈Ti₀.₂O₁.₆ and Si₃Ge(001), with two interfaces", "formula": "Al40Ti10Ge24O96Si64", "method": "A stack is periodic, with two abrupt interfaces on Si₃Ge(001), and has no native oxide, interlayer, hydrogen or fixed charge. The insulator has just enough extra anions to take the electrons of the faces' cut bonds. The channel is an unstrained, ordered cell of eight atoms, and not a random alloy. The insulator was melted and quenched between the faces by the learned potential PET-MAD, with every mass set to 25 u, under restraints that keep the channel whole, its back bonds free of anions, the anions apart and the film unpolarised. Then r²SCAN relaxed it for up to about eight steps at one k-point, with the channel's inner planes held, and lined up the two sides by the potentials at their atoms. The insulator's edges are medians over 6 cells of the glass alone, which PET-MAD quenched and r²SCAN relaxed. They are from PBE0 with 1/ε∞ of exact exchange, in one snapshot of PET-MAD's zero-point and 300 K vibrations. The channel's edges are HSE06's at r²SCAN's lattice, with the valence edge raised as spin–orbit coupling raises r²SCAN's. The code is our DFT code, but for the channel's lattice and spin–orbit shift and the glass's ε∞, which are VASP's.", "check_against_measurements": {"summary": "This method failed its check, against internal photoemission from one group on 12 channels and photoemission from seven groups on silicon. Between channels, a change in the insulator's conduction edge over the channel's valence edge was 0.68 eV off (root mean square), where 0.5 was allowed and predicting no change gives 0.70. A change of insulator was 0.69 eV off for electrons, against 0.64, and 0.87 for holes, against 0.92. Without silica, both were about twice as far off as predicting no change. Against internal photoemission, the conduction edges of insulators other than silica lay 0.5 eV too low on silicon, on average, and 0.5 eV too high on germanium. Barriers for holes were 0.7 eV too high on average, and Al₂O₃'s and HfO₂'s on silicon 0.9 to 2.3 eV too high. Nine of the alloy channels weren't compared, SiGe among them. The channel's gap, which the barrier for electrons subtracts, is unchecked, as are the density, the permittivity and the bonds.", "properties": {}}, "caveats": ["The potential feels no long-range field, and it sets where the ions near the interface end up, and so the interface's dipole. Melting eight pairs again in r²SCAN moved their mean barriers by up to 0.7 eV, and the standard errors leave that out.", "A stack has a gap if r²SCAN gives it over 0.3 eV at its one k-point. The others are averaged in, and the mean is unsound if they are the majority.", "By our own rule, a cell is partly crystallised if its cations' strongest Bragg peak is over half a perfect crystal's. Glassy ones have 0.15 to 0.4 of it, and some lie between.", "The hybrid's gaps of these glasses can miss those of real films by about 2 eV either way. Silica's is 9.9 eV against a measured 8.9 (Afanas'ev and Stesmans, 2000)."], "against_photoemission": "This very pair wasn't compared. In the check's Al₂O₃ on Si, the insulator's conduction edge over the channel's valence edge is 1.37 eV below the median of 4 series of measurements (whose values span 0.6 eV), and the barrier for holes is 1.87 eV above the median of 6 series of measurements (whose values span 1.0 eV). This design may miss by another amount.", "this_stack": {"electron_barrier_ev": null, "hole_barrier_ev": null, "r2scan_gap_at_one_k_point_ev": 0.057}, "mean_of_all_stacks": {"electron_barrier_ev": null, "hole_barrier_ev": null, "percent_with_a_gap": 20.0}, "partly_crystallised": false, "strongest_bragg_peak_of_the_cations": 0.231, "mean_atom_of_the_channel_faces": {"bonds_to_insulator_anions": 2.0, "bonds_to_insulator_cations": 0.0, "bonds_along_the_face": 0.0, "share_with_under_four_bonds": 0.0}, "largest_force_left_ev_angstrom": 0.127, "quench_ps": 14.1, "structure_from_learned_potential": {"lattice_angstrom": [[10.99, 0.0, 0.0], [0.0, 10.99, 0.0], [0.0, 0.0, 31.605]], "sites_fractional": [["Si", 0.9773, 0.9962, 0.4339], ["Si", 0.2789, 0.2797, 0.4362], ["Si", 0.0181, 0.5357, 0.4328], ["Si", 0.2352, 0.7252, 0.4347], ["Si", 0.5156, 0.0416, 0.4403], ["Si", 0.7355, 0.2307, 0.4367], ["Si", 0.4744, 0.4944, 0.4327], ["Si", 0.7844, 0.7799, 0.4385], ["Ge", 0.1205, 0.376, 0.3948], ["Si", 0.381, 0.1373, 0.3918], ["Ge", 0.1264, 0.8797, 0.3956], ["Si", 0.3707, 0.6274, 0.3875], ["Ge", 0.627, 0.3796, 0.3953], ["Si", 0.8709, 0.1293, 0.3897], ["Ge", 0.6184, 0.876, 0.3995], ["Si", 0.8807, 0.6425, 0.3903], ["Si", 0.0003, 0.251, 0.3485], ["Ge", 0.2539, 0.004, 0.3499], ["Si", 0.0067, 0.7582, 0.3471], ["Ge", 0.247, 0.4968, 0.3467], ["Si", 0.5052, 0.2562, 0.3477], ["Ge", 0.7441, 0.9974, 0.3489], ["Si", 0.5018, 0.7539, 0.3493], ["Ge", 0.7536, 0.5054, 0.3497], ["Si", 0.1236, 0.1264, 0.3043], ["Si", 0.3764, 0.3736, 0.3043], ["Si", 0.1236, 0.6264, 0.3043], ["Si", 0.3764, 0.8736, 0.3043], ["Si", 0.6236, 0.1264, 0.3043], ["Si", 0.8764, 0.3736, 0.3043], ["Si", 0.6236, 0.6264, 0.3043], ["Si", 0.8764, 0.8736, 0.3043], ["Si", 0.9986, 0.0014, 0.2618], ["Si", 0.2514, 0.2486, 0.2618], ["Si", 0.9986, 0.5014, 0.2618], ["Si", 0.2514, 0.7486, 0.2618], ["Si", 0.4986, 0.0014, 0.2618], ["Si", 0.7514, 0.2486, 0.2618], ["Si", 0.4986, 0.5014, 0.2618], ["Si", 0.7514, 0.7486, 0.2618], ["Ge", 0.1236, 0.3736, 0.2183], ["Si", 0.3764, 0.1264, 0.2183], ["Ge", 0.1236, 0.8736, 0.2183], ["Si", 0.3764, 0.6264, 0.2183], ["Ge", 0.6236, 0.3736, 0.2183], ["Si", 0.8764, 0.1264, 0.2183], ["Ge", 0.6236, 0.8736, 0.2183], ["Si", 0.8764, 0.6264, 0.2183], ["Si", 0.9986, 0.2486, 0.1739], ["Ge", 0.2514, 0.0014, 0.1739], ["Si", 0.9986, 0.7486, 0.1739], ["Ge", 0.2514, 0.5014, 0.1739], ["Si", 0.4986, 0.2486, 0.1739], ["Ge", 0.7514, 0.0014, 0.1739], ["Si", 0.4986, 0.7486, 0.1739], ["Ge", 0.7514, 0.5014, 0.1739], ["Si", 0.1236, 0.1264, 0.1304], ["Si", 0.3764, 0.3736, 0.1304], ["Si", 0.1236, 0.6264, 0.1304], ["Si", 0.3764, 0.8736, 0.1304], ["Si", 0.6236, 0.1264, 0.1304], ["Si", 0.8764, 0.3736, 0.1304], ["Si", 0.6236, 0.6264, 0.1304], ["Si", 0.8764, 0.8736, 0.1304], ["Si", 0.995, 0.0075, 0.0897], ["Si", 0.2584, 0.2435, 0.0883], ["Si", 0.9972, 0.5039, 0.0864], ["Si", 0.2519, 0.7504, 0.0867], ["Si", 0.4996, 1.0, 0.085], ["Si", 0.7492, 0.2534, 0.0879], ["Si", 0.496, 0.5072, 0.0895], ["Si", 0.7508, 0.7504, 0.0857], ["Ge", 0.1366, 0.3783, 0.049], ["Si", 0.3793, 0.1261, 0.0397], ["Ge", 0.1117, 0.8742, 0.0476], ["Si", 0.3911, 0.639, 0.0437], ["Ge", 0.6127, 0.375, 0.0473], ["Si", 0.8888, 0.1457, 0.0461], ["Ge", 0.6305, 0.8816, 0.0397], ["Si", 0.8732, 0.6255, 0.0401], ["Si", 0.0369, 0.2484, 0.0023], ["Ge", 0.2184, 0.0147, 0.001], ["Si", 0.9661, 0.7846, 0.0013], ["Ge", 0.2745, 0.4943, 0.0042], ["Si", 0.478, 0.2801, 0.9989], ["Ge", 0.7752, 0.0199, 0.9989], ["Si", 0.5336, 0.7332, 0.9952], ["Ge", 0.7273, 0.5014, 0.9978], ["O", 0.9028, 0.2549, 0.8952], ["O", 0.198, 0.3581, 0.8291], ["O", 0.8374, 0.4792, 0.8762], ["Al", 0.735, 0.9453, 0.7203], ["Al", 0.7961, 0.7831, 0.6052], ["O", 0.271, 0.1607, 0.7761], ["O", 0.5376, 0.778, 0.5301], ["O", 0.9918, 0.0428, 0.5605], ["O", 0.8066, 0.5279, 0.7204], ["Al", 0.7071, 0.646, 0.7395], ["O", 0.5087, 0.6563, 0.6685], ["O", 0.7921, 0.2792, 0.4805], ["O", 0.2448, 0.6113, 0.6401], ["O", 0.4706, 0.8112, 0.9586], ["O", 0.8718, 0.8911, 0.9882], ["O", 0.1777, 0.0277, 0.6278], ["O", 0.8049, 0.4132, 0.6369], ["Al", 0.8421, 0.5921, 0.8305], ["Al", 0.3454, 0.4262, 0.8414], ["O", 0.8737, 0.9222, 0.6251], ["Al", 0.1721, 0.5748, 0.9087], ["Al", 0.9054, 0.4519, 0.681], ["O", 0.6212, 0.3896, 0.5886], ["O", 0.7492, 0.4634, 0.8054], ["O", 0.1662, 0.9138, 0.7373], ["O", 0.3362, 0.4015, 0.6197], ["Al", 0.0257, 0.3882, 0.573], ["O", 0.624, 0.6228, 0.9794], ["Ti", 0.4271, 0.6771, 0.51], ["Al", 0.4445, 0.1701, 0.8826], ["Al", 0.2335, 0.9285, 0.6743], ["Al", 0.9557, 0.098, 0.8854], ["O", 0.7478, 0.7192, 0.4827], ["Ti", 0.3517, 0.1367, 0.5218], ["O", 0.1167, 0.134, 0.9838], ["Al", 0.3939, 0.9226, 0.929], ["Ti", 0.686, 0.0662, 0.8161], ["O", 0.2267, 0.566, 0.9583], ["O", 0.0581, 0.4897, 0.6717], ["O", 0.7776, 0.1543, 0.5967], ["O", 0.7322, 0.65, 0.5743], ["O", 0.7667, 0.6907, 0.789], ["O", 0.2091, 0.0586, 0.5409], ["Al", 0.3009, 0.7247, 0.8553], ["Ti", 0.5793, 0.1581, 0.7085], ["Al", 0.6944, 0.7592, 0.5317], ["O", 0.3397, 0.4899, 0.7038], ["Al", 0.975, 0.9312, 0.6655], ["O", 0.947, 0.4881, 0.4734], ["O", 0.3844, 0.8505, 0.8784], ["O", 0.0597, 0.1352, 0.8406], ["O", 0.0184, 0.9715, 0.9065], ["Al", 0.0679, 0.1362, 0.5203], ["O", 0.0394, 0.7471, 0.9596], ["O", 0.1013, 0.8289, 0.6631], ["Al", 0.1134, 0.1746, 0.6432], ["Al", 0.1039, 0.8555, 0.9258], ["O", 0.3725, 0.3746, 0.9851], ["O", 0.1873, 0.2752, 0.6817], ["O", 0.651, 0.825, 0.6281], ["Al", 0.1277, 0.9655, 0.578], ["Ti", 0.0806, 0.6914, 0.6191], ["O", 0.4039, 0.4676, 0.7892], ["O", 0.4438, 0.0435, 0.4865], ["O", 0.1462, 0.734, 0.8872], ["O", 0.2893, 0.5632, 0.8675], ["O", 0.9706, 0.8594, 0.7997], ["O", 0.0021, 0.345, 0.9669], ["O", 0.7737, 0.1076, 0.9515], ["Al", 0.4111, 0.0861, 0.8008], ["Al", 0.2003, 0.1957, 0.8271], ["O", 0.6262, 0.3442, 0.7324], ["O", 0.8396, 0.0701, 0.8445], ["O", 0.3203, 0.118, 0.8491], ["O", 0.3979, 0.9257, 0.7929], ["O", 0.5689, 0.2405, 0.6476], ["Al", 0.9275, 0.3992, 0.9219], ["O", 0.5081, 0.5693, 0.4755], ["O", 0.1188, 0.8063, 0.5807], ["O", 0.8968, 0.3191, 0.7162], ["Al", 0.0572, 0.4362, 0.8377], ["O", 0.3631, 0.8324, 0.669], ["O", 0.2574, 0.2242, 0.4846], ["O", 0.317, 0.0573, 0.6939], ["O", 0.561, 0.5737, 0.7456], ["O", 0.8718, 0.4313, 0.5563], ["O", 0.8793, 0.8923, 0.4495], ["O", 0.7533, 0.1167, 0.7087], ["Al", 0.2148, 0.4392, 0.6681], ["O", 0.0618, 0.4664, 0.8943], ["O", 0.0667, 0.2795, 0.6084], ["Ti", 0.7692, 0.3766, 0.7559], ["Al", 0.8972, 0.371, 0.5038], ["Al", 0.4737, 0.4255, 0.7358], ["Al", 0.8408, 0.0181, 0.5804], ["Al", 0.496, 0.863, 0.8362], ["O", 0.4232, 0.2214, 0.5636], ["O", 0.7762, 0.4003, 0.9531], ["O", 0.0101, 0.5808, 0.8185], ["O", 0.2395, 0.9245, 0.9508], ["O", 0.7684, 0.2245, 0.7941], ["O", 0.0282, 0.2922, 0.5249], ["O", 0.3633, 0.5887, 0.5526], ["O", 0.031, 0.0736, 0.4726], ["Ti", 0.5545, 0.8265, 0.6701], ["Al", 0.9321, 0.1713, 0.8071], ["O", 0.5403, 0.1213, 0.7645], ["O", 0.7503, 0.9596, 0.7758], ["O", 0.1995, 0.769, 0.8128], ["O", 0.6552, 0.8862, 0.8387], ["O", 0.4293, 0.2745, 0.7162], ["Ti", 0.3583, 0.6601, 0.684], ["Al", 0.802, 0.8324, 0.8155], ["O", 0.4489, 0.708, 0.8242], ["O", 0.9204, 0.6867, 0.624], ["O", 0.6729, 0.2627, 0.8809], ["O", 0.1145, 0.5233, 0.5814], ["O", 0.4265, 0.3236, 0.87], ["O", 0.4429, 0.0691, 0.9245], ["Al", 0.475, 0.3175, 0.6052], ["Al", 0.7081, 0.2484, 0.9365], ["Al", 0.442, 0.6232, 0.7786], ["O", 0.6343, 0.1276, 0.4495], ["O", 0.1285, 0.627, 0.4478], ["Al", 0.2753, 0.8389, 0.7699], ["O", 0.9008, 0.9108, 0.714], ["O", 0.6788, 0.7875, 0.7132], ["O", 0.9791, 0.1027, 0.7592], ["O", 0.952, 0.3325, 0.8154], ["Al", 0.7098, 0.2773, 0.6199], ["O", 0.3761, 0.3887, 0.4462], ["Al", 0.9065, 0.1609, 0.7127], ["Al", 0.7509, 0.494, 0.5871], ["Ti", 0.2894, 0.1935, 0.7191], ["O", 0.8808, 0.7368, 0.8551], ["Al", 0.0404, 0.7418, 0.8333], ["O", 0.5817, 0.9875, 0.6947], ["Al", 0.0122, 0.9404, 0.755], ["Ti", 0.7867, 0.3364, 0.85], ["O", 0.7771, 0.8792, 0.5572], ["O", 0.3119, 0.7579, 0.4773], ["Al", 0.2747, 0.5266, 0.5904], ["O", 0.3477, 0.7127, 0.7439], ["O", 0.0005, 0.096, 0.6735], ["O", 0.567, 0.2526, 0.9607], ["O", 0.5339, 0.08, 0.8416]]}, "structure_after_r2scan": {"lattice_angstrom": [[10.99, 0.0, 0.0], [0.0, 10.99, 0.0], [0.0, 0.0, 31.605]], "sites_fractional": [["Si", 0.9733, 0.9856, 0.4325], ["Si", 0.281, 0.2714, 0.4346], ["Si", 0.0179, 0.5269, 0.4333], ["Si", 0.234, 0.7174, 0.4345], ["Si", 0.5138, 0.0346, 0.4378], ["Si", 0.7327, 0.224, 0.4347], ["Si", 0.4722, 0.4879, 0.4316], ["Si", 0.7807, 0.7708, 0.4369], ["Ge", 0.1191, 0.3683, 0.3953], ["Si", 0.3808, 0.1318, 0.3902], ["Ge", 0.1269, 0.8741, 0.3957], ["Si", 0.3703, 0.6236, 0.3874], ["Ge", 0.6273, 0.3772, 0.395], ["Si", 0.8701, 0.1234, 0.3892], ["Ge", 0.6164, 0.8701, 0.3989], ["Si", 0.8809, 0.6345, 0.3905], ["Si", 0.9978, 0.2475, 0.3481], ["Ge", 0.2516, 0.0009, 0.3491], ["Si", 0.0047, 0.7542, 0.3473], ["Ge", 0.2445, 0.4934, 0.3469], ["Si", 0.5045, 0.2549, 0.3475], ["Ge", 0.742, 0.9944, 0.3485], ["Si", 0.4994, 0.7509, 0.3487], ["Ge", 0.753, 0.5034, 0.3489], ["Si", 0.1236, 0.1264, 0.3043], ["Si", 0.3764, 0.3736, 0.3043], ["Si", 0.1236, 0.6264, 0.3043], ["Si", 0.3764, 0.8736, 0.3043], ["Si", 0.6236, 0.1264, 0.3043], ["Si", 0.8764, 0.3736, 0.3043], ["Si", 0.6236, 0.6264, 0.3043], ["Si", 0.8764, 0.8736, 0.3043], ["Si", 0.9986, 0.0014, 0.2618], ["Si", 0.2514, 0.2486, 0.2618], ["Si", 0.9986, 0.5014, 0.2618], ["Si", 0.2514, 0.7486, 0.2618], ["Si", 0.4986, 0.0014, 0.2618], ["Si", 0.7514, 0.2486, 0.2618], ["Si", 0.4986, 0.5014, 0.2618], ["Si", 0.7514, 0.7486, 0.2618], ["Ge", 0.1236, 0.3736, 0.2183], ["Si", 0.3764, 0.1264, 0.2183], ["Ge", 0.1236, 0.8736, 0.2183], ["Si", 0.3764, 0.6264, 0.2183], ["Ge", 0.6236, 0.3736, 0.2183], ["Si", 0.8764, 0.1264, 0.2183], ["Ge", 0.6236, 0.8736, 0.2183], ["Si", 0.8764, 0.6264, 0.2183], ["Si", 0.9986, 0.2486, 0.1739], ["Ge", 0.2514, 0.0014, 0.1739], ["Si", 0.9986, 0.7486, 0.1739], ["Ge", 0.2514, 0.5014, 0.1739], ["Si", 0.4986, 0.2486, 0.1739], ["Ge", 0.7514, 0.0014, 0.1739], ["Si", 0.4986, 0.7486, 0.1739], ["Ge", 0.7514, 0.5014, 0.1739], ["Si", 0.1236, 0.1264, 0.1304], ["Si", 0.3764, 0.3736, 0.1304], ["Si", 0.1236, 0.6264, 0.1304], ["Si", 0.3764, 0.8736, 0.1304], ["Si", 0.6236, 0.1264, 0.1304], ["Si", 0.8764, 0.3736, 0.1304], ["Si", 0.6236, 0.6264, 0.1304], ["Si", 0.8764, 0.8736, 0.1304], ["Si", 0.9971, 0.0041, 0.0895], ["Si", 0.2562, 0.2431, 0.0883], ["Si", 0.9982, 0.5003, 0.0867], ["Si", 0.2522, 0.7485, 0.0869], ["Si", 0.4994, 0.9971, 0.0851], ["Si", 0.7511, 0.25, 0.0879], ["Si", 0.4975, 0.5042, 0.0895], ["Si", 0.7499, 0.7487, 0.0859], ["Ge", 0.1316, 0.3728, 0.0475], ["Si", 0.3732, 0.118, 0.0403], ["Ge", 0.1083, 0.8654, 0.0469], ["Si", 0.3863, 0.6312, 0.0438], ["Ge", 0.6098, 0.3663, 0.0474], ["Si", 0.8863, 0.1372, 0.0454], ["Ge", 0.6263, 0.8748, 0.0392], ["Si", 0.869, 0.6168, 0.0409], ["Si", 0.0337, 0.2362, 0.0021], ["Ge", 0.2132, 0.0045, 0.0005], ["Si", 0.9604, 0.7728, 0.0021], ["Ge", 0.2723, 0.4866, 0.0041], ["Si", 0.4704, 0.2703, 0.0006], ["Ge", 0.7738, 0.0075, 0.9998], ["Si", 0.5289, 0.7219, 0.9965], ["Ge", 0.7217, 0.4932, 0.9986], ["O", 0.8914, 0.2344, 0.8935], ["O", 0.1819, 0.3302, 0.829], ["O", 0.823, 0.4553, 0.8748], ["Al", 0.7242, 0.9125, 0.7196], ["Al", 0.7889, 0.7528, 0.6041], ["O", 0.2603, 0.1342, 0.7763], ["O", 0.5323, 0.7569, 0.5313], ["O", 0.9837, 0.0137, 0.5602], ["O", 0.7956, 0.4974, 0.7199], ["Al", 0.6948, 0.6133, 0.7396], ["O", 0.4979, 0.6235, 0.6686], ["O", 0.7919, 0.2695, 0.4785], ["O", 0.2353, 0.5815, 0.6399], ["O", 0.4627, 0.794, 0.959], ["O", 0.8687, 0.8797, 0.9869], ["O", 0.1702, 0.9977, 0.6268], ["O", 0.7971, 0.3841, 0.6363], ["Al", 0.8281, 0.5658, 0.83], ["Al", 0.3278, 0.4, 0.8414], ["O", 0.8645, 0.8918, 0.6252], ["Al", 0.1563, 0.5521, 0.9089], ["Al", 0.8954, 0.4207, 0.6814], ["O", 0.6147, 0.3604, 0.5879], ["O", 0.7365, 0.4364, 0.804], ["O", 0.1534, 0.884, 0.7372], ["O", 0.3296, 0.3731, 0.6188], ["Al", 0.0193, 0.3597, 0.5737], ["O", 0.6203, 0.6134, 0.9792], ["Ti", 0.4194, 0.6602, 0.5108], ["Al", 0.4299, 0.146, 0.8825], ["Al", 0.2247, 0.8974, 0.6732], ["Al", 0.9394, 0.0755, 0.8858], ["O", 0.7426, 0.706, 0.4804], ["Ti", 0.3458, 0.1144, 0.5196], ["O", 0.1158, 0.1248, 0.9821], ["Al", 0.3824, 0.8989, 0.9289], ["Ti", 0.6715, 0.0373, 0.815], ["O", 0.2199, 0.5508, 0.9571], ["O", 0.049, 0.4558, 0.6727], ["O", 0.7692, 0.1244, 0.5964], ["O", 0.7269, 0.6206, 0.5722], ["O", 0.7512, 0.6631, 0.789], ["O", 0.2007, 0.0372, 0.5395], ["Al", 0.2845, 0.6975, 0.8555], ["Ti", 0.5696, 0.1279, 0.7077], ["Al", 0.6884, 0.7332, 0.5303], ["O", 0.3277, 0.4599, 0.7037], ["Al", 0.966, 0.8991, 0.6656], ["O", 0.9526, 0.4759, 0.4749], ["O", 0.3714, 0.8208, 0.8788], ["O", 0.0454, 0.1099, 0.8406], ["O", 0.0051, 0.9494, 0.906], ["Al", 0.0576, 0.1122, 0.5213], ["O", 0.0305, 0.7295, 0.9601], ["O", 0.093, 0.7984, 0.6619], ["Al", 0.1045, 0.1429, 0.643], ["Al", 0.0933, 0.8364, 0.926], ["O", 0.3695, 0.3672, 0.9849], ["O", 0.1801, 0.2441, 0.6805], ["O", 0.6435, 0.7879, 0.6275], ["Al", 0.1225, 0.9395, 0.5763], ["Ti", 0.0754, 0.6646, 0.617], ["O", 0.389, 0.4363, 0.789], ["O", 0.4426, 0.0253, 0.4843], ["O", 0.1305, 0.7109, 0.8869], ["O", 0.2707, 0.5369, 0.8666], ["O", 0.9563, 0.8311, 0.7998], ["O", 0.9951, 0.327, 0.9654], ["O", 0.7664, 0.0938, 0.9516], ["Al", 0.3995, 0.0582, 0.801], ["Al", 0.1873, 0.1675, 0.8274], ["O", 0.6139, 0.314, 0.7326], ["O", 0.8243, 0.0461, 0.8442], ["O", 0.3072, 0.0886, 0.8491], ["O", 0.3852, 0.897, 0.794], ["O", 0.5606, 0.2111, 0.6467], ["Al", 0.9141, 0.3773, 0.9218], ["O", 0.5047, 0.559, 0.4755], ["O", 0.115, 0.7793, 0.5792], ["O", 0.8841, 0.2864, 0.715], ["Al", 0.0417, 0.4102, 0.8372], ["O", 0.353, 0.8004, 0.6681], ["O", 0.2634, 0.2109, 0.4826], ["O", 0.3053, 0.0255, 0.6937], ["O", 0.5475, 0.5427, 0.7457], ["O", 0.868, 0.406, 0.5561], ["O", 0.8745, 0.883, 0.4483], ["O", 0.7438, 0.0815, 0.7075], ["Al", 0.2049, 0.4087, 0.6678], ["O", 0.0457, 0.4455, 0.8935], ["O", 0.0565, 0.2469, 0.6081], ["Ti", 0.758, 0.345, 0.756], ["Al", 0.8997, 0.3549, 0.5029], ["Al", 0.4614, 0.3938, 0.7359], ["Al", 0.8327, 0.9883, 0.5806], ["Al", 0.4809, 0.8278, 0.8363], ["O", 0.4174, 0.1935, 0.5625], ["O", 0.7665, 0.3853, 0.9534], ["O", 0.9954, 0.5548, 0.8176], ["O", 0.2285, 0.908, 0.9499], ["O", 0.7536, 0.1966, 0.7936], ["O", 0.026, 0.2696, 0.5249], ["O", 0.3539, 0.5692, 0.5527], ["O", 0.0267, 0.0594, 0.4721], ["Ti", 0.5468, 0.7939, 0.6696], ["Al", 0.9186, 0.1447, 0.8068], ["O", 0.5276, 0.0868, 0.7631], ["O", 0.7384, 0.9276, 0.7752], ["O", 0.1852, 0.7404, 0.8125], ["O", 0.6376, 0.8613, 0.8378], ["O", 0.4179, 0.2444, 0.7151], ["Ti", 0.3479, 0.6303, 0.6842], ["Al", 0.7878, 0.8047, 0.8153], ["O", 0.4336, 0.6761, 0.824], ["O", 0.9154, 0.6579, 0.622], ["O", 0.6604, 0.2477, 0.8829], ["O", 0.109, 0.4938, 0.5816], ["O", 0.4081, 0.2984, 0.8704], ["O", 0.4336, 0.0444, 0.9234], ["Al", 0.4681, 0.2889, 0.6044], ["Al", 0.6951, 0.2336, 0.9388], ["Al", 0.4275, 0.5915, 0.7784], ["O", 0.6289, 0.124, 0.4479], ["O", 0.1275, 0.6197, 0.4475], ["Al", 0.2623, 0.8103, 0.7701], ["O", 0.8913, 0.8784, 0.7138], ["O", 0.6694, 0.7537, 0.7124], ["O", 0.9651, 0.0726, 0.7592], ["O", 0.9373, 0.3071, 0.8133], ["Al", 0.7018, 0.2479, 0.6195], ["O", 0.3737, 0.3831, 0.4452], ["Al", 0.8953, 0.1283, 0.7122], ["Al", 0.7444, 0.4647, 0.5862], ["Ti", 0.2794, 0.1623, 0.7189], ["O", 0.865, 0.7099, 0.855], ["Al", 0.0258, 0.7153, 0.8338], ["O", 0.5724, 0.9527, 0.6932], ["Al", 0.0002, 0.9107, 0.7554], ["Ti", 0.7724, 0.3117, 0.8502], ["O", 0.7708, 0.8508, 0.5569], ["O", 0.3087, 0.7472, 0.478], ["Al", 0.2694, 0.4991, 0.59], ["O", 0.3355, 0.684, 0.744], ["O", 0.993, 0.0637, 0.6737], ["O", 0.554, 0.2339, 0.9616], ["O", 0.5249, 0.0692, 0.8406]]}, "definitions": "The barrier for holes is the channel's valence edge less the insulator's, and that for electrons is the insulator's conduction edge less the channel's. By our own rule, the glass's valence edge passes over one filled level for every 20 anions, which in oxides usually puts it 0.2 to 0.7 eV under the highest, and with nitrogen can put it further. Its conduction edge passes over up to as many empty levels that are spread over fewer than ten atoms.", "notes_on_the_results": {"why_null": "Most of this design's stacks have no gap, so charge can cross their interfaces and pin the line-up. The mean barriers are left null, as are those of each stack with no gap."}, "run_times": ["r²SCAN and HSE06 on the channel's crystal in our DFT code (8 atoms): 120 s on 16 vCPUs (Intel Xeon).", "melt, quench and vibrations of the glass with PET-MAD, 6 runs (117 atoms): 1,139 to 1,204 s each on 4 vCPUs (Intel Xeon).", "r²SCAN relaxation of the glass in our DFT code, 6 runs (117 atoms): 172 to 680 s each on 16 vCPUs (AMD EPYC, Intel Xeon).", "levels of the glass in our DFT code, once with HSE06 and twice with dielectric-dependent PBE0, 6 runs (117 atoms): 210 to 465 s each on 16 vCPUs (AMD EPYC).", "melt and quench of the insulator on the channel with PET-MAD, 10 runs (234 atoms): 665 to 1,582 s each on 16 vCPUs (AMD EPYC, Intel Xeon).", "r²SCAN relaxation of the stack in our DFT code, 10 runs (234 atoms): 103 to 419 s each on 16 vCPUs (AMD EPYC, Intel Xeon)."]}